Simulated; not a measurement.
{"material": "amorphous SiO₂/largely crystalline HfO₂ with an oxide layer of 75% Dy and 25% La", "family": "dipole layers between amorphous silica and largely crystalline hafnia", "design": {"dopant": "La", "codopant": "Dy", "share": 75}, "added_cations_1e14_per_cm2": {"Dy": 5.44, "La": 1.81}, "method": "Learned potentials made this structure. NEP89 quenched the two films, and PET-MAD relaxed them, and then, with every mass set to 25 u, melted the middle of the stack at 5000 K, held it at 3200 K for 4.5 ps, cooled it to 1400 K in 9 ps and then to 100 K, and relaxed it. r²SCAN in our DFT code at 500 eV (PAW, Γ point, dipole correction) then relaxed it for up to 12 steps, towards 0.12 eV/Å. Atoms tagged 0 stayed where the potentials put them, and those tagged 2 moved as one body. The undoped stacks' and crystalline oxides' values were calculated beforehand in our DFT code, with the same PAW files. A threshold shift is the vacuum step of a blank, which is the same stack with a layer of HfO₂, less this stack's. The learned potential is poor for open 4f shells, so it melted Y in place of Dy, and only the DFT relaxation tells the two apart. There Dy is trivalent, with its 4f electrons held in the core, so their levels are left out of the gap.", "check_against_measurements": "This method missed its check: for six elements, differences between mean shifts were 0.32 V off, where 0.25 was allowed and predicting no change gives 0.44. That supports a large change's direction, and not its size. The other quantities are unchecked. Measured with Dy alone, in other stacks: about −0.25 V from a 1 nm cap, of which an unknown share reached the interface (Van Elshocht et al., Journal of Vacuum Science and Technology B 27, 209, 2009).", "limits": "There is no silicon channel, gate metal or fixed charge, and the layer was put at the interface by hand. The potentials have no explicit long-range electrostatics. PET-MAD's energies favour large dipoles more than r²SCAN's do, so it probably exaggerates differences between layers. The slab's free faces can set its gap. The melt's height is fixed by an assumed volume for each oxide, which the added thickness mostly repeats.", "note": "This is one small glass. Its step scatters from glass to glass by 0.6 to 1.2 V, depending on the layer, so only the mean of many is a prediction. A state's shares are as our DFT code divides it among the atoms, and another division would give other shares.", "caution": "Some of these results are doubtful; see the notes after them.", "zero_of_the_shifts": "The blank only adds HfO₂ to HfO₂, which should shift nothing, yet its vacuum step lies 0.26 ± 0.05 V from that of the stack with no layer, for an unknown cause. So the zero of these shifts is unsure by about that much, and those from the blank were mostly more negative than the measured ones.", "threshold_shift_of_all_cells_V": {"mean": -0.403, "standard_error": 0.076, "cells": 128, "mean_from_the_stack_with_no_layer": -0.138}, "r2SCAN": {"vacuum_step_hafnia_less_silica_eV": -2.052, "slab_gap_eV": 3.978, "highest_filled_state_shares": {"O": 0.95, "Si": 0.02, "Hf": 0.01, "Dy": 0.03, "La": 0.0}, "lowest_empty_state_shares": {"O": 0.42, "Si": 0.0, "Hf": 0.54, "Dy": 0.03, "La": 0.01}, "threshold_shift_V": 0.108, "largest_force_left_eV_per_angstrom": 0.081, "dopants": {"Dy": {"effective_coordination_number": 5.08, "oxygen_bond_angstrom": 2.27, "share_of_its_oxygens_on_Si": 0.43, "share_of_its_oxygens_on_Hf": 0.48}, "La": {"effective_coordination_number": 5.26, "oxygen_bond_angstrom": 2.442, "share_of_its_oxygens_on_Si": 0.55, "share_of_its_oxygens_on_Hf": 0.36}}, "Si_O_Si_bridges": 42, "oxygens_on_one_Si": 12, "O_O_bonds": 0}, "structure_from_the_learned_potentials": {"cell_angstrom": [10.5, 10.5, 29.0], "elements": "O O O O O Si Si O Si Si Si Si O O O O O O Si O O O Si O Si Si O Si Si O O O O O O Si O O O O Si O O O O Si Si Si O O O Si Si Si O O O O O O O Si O O O Si O O Si Si O O Hf Hf O Hf Hf O Hf O O O O O Hf O O O O Hf O O Hf Hf Hf Hf Hf O Hf O O Hf Hf O O O O O O O O Hf O O Hf O Hf O O O O O Hf O O Hf O O O O O Hf O O O O Hf O Hf O O O Hf O Dy O O O La Dy O Dy O O O O O Dy O Dy O O Dy La", "tags": "11100010101011010011110001001100010111001110101101010011110111000111000021212112221112111112212111112221211122222222222121111112212221112112122211111111111111111111", "positions_angstrom": [[7.561, 0.755, 9.72], [9.685, 7.258, 9.859], [8.834, 7.404, 14.51], [3.056, 2.138, 5.126], [9.836, 2.84, 7.419], [6.588, 8.017, 8.376], [8.767, 7.994, 12.997], [6.633, 6.939, 7.172], [2.888, 8.304, 9.278], [5.746, 5.693, 6.684], [6.421, 3.767, 12.496], [9.728, 3.36, 5.865], [9.577, 9.73, 10.211], [4.12, 1.299, 18.04], [7.892, 8.933, 8.221], [1.859, 2.929, 11.332], [4.562, 0.267, 6.294], [6.863, 2.815, 7.359], [7.453, 6.088, 10.722], [2.254, 8.968, 16.649], [6.986, 2.306, 11.846], [6.65, 7.16, 9.769], [1.737, 2.535, 5.96], [1.404, 1.349, 7.036], [3.181, 6.99, 6.539], [10.097, 5.707, 9.696], [0.522, 5.616, 8.368], [4.098, 9.515, 7.16], [10.445, 8.436, 10.631], [2.634, 0.41, 11.016], [2.936, 9.624, 8.312], [5.341, 8.984, 8.049], [10.031, 4.957, 5.99], [1.444, 8.301, 10.032], [1.696, 6.51, 6.138], [1.36, 1.433, 10.983], [3.911, 8.629, 10.508], [4.303, 9.787, 12.915], [3.284, 7.019, 8.174], [5.412, 4.876, 8.045], [0.223, 1.372, 16.325], [0.652, 1.568, 9.504], [6.506, 4.95, 11.381], [1.871, 3.975, 6.728], [4.847, 3.552, 12.774], [6.883, 3.196, 5.764], [1.279, 4.296, 11.994], [3.726, 4.497, 13.506], [3.531, 8.483, 6.037], [2.915, 3.5, 14.496], [0.426, 2.668, 5.004], [3.982, 10.053, 11.368], [5.512, 3.273, 8.159], [0.095, 1.511, 7.992], [8.557, 5.158, 9.886], [10.226, 8.272, 12.248], [0.558, 5.184, 10.848], [0.227, 4.085, 13.183], [6.562, 4.777, 5.635], [7.95, 9.424, 13.099], [0.276, 0.962, 12.074], [8.567, 10.177, 9.026], [9.449, 0.382, 7.894], [4.343, 6.039, 5.959], [8.344, 2.953, 5.157], [6.366, 1.524, 10.502], [5.656, 2.702, 9.646], [5.279, 0.409, 10.842], [0.892, 5.282, 6.83], [4.426, 1.811, 5.917], [4.299, 2.592, 7.34], [5.72, 2.302, 5.069], [7.398, 1.703, 23.566], [0.321, 2.744, 19.853], [2.145, 0.559, 23.985], [0.402, 8.026, 19.785], [3.897, 1.71, 23.566], [5.587, 1.538, 20.18], [9.003, 0.112, 18.767], [2.142, 5.813, 23.993], [0.394, 2.963, 21.987], [9.145, 8.253, 23.935], [5.612, 6.803, 20.044], [0.361, 4.166, 18.442], [3.782, 2.572, 19.901], [5.649, 0.559, 23.989], [7.318, 6.54, 18.201], [10.094, 1.608, 17.844], [10.179, 10.496, 15.629], [7.376, 2.738, 19.932], [5.688, 9.335, 20.366], [0.392, 5.488, 22.179], [3.892, 6.963, 23.563], [2.405, 10.345, 18.117], [9.145, 9.621, 22.456], [5.668, 5.288, 18.537], [7.375, 7.876, 19.839], [1.834, 1.382, 16.63], [9.119, 5.391, 18.435], [5.734, 4.651, 16.547], [9.142, 5.811, 23.996], [0.394, 1.706, 23.566], [5.646, 9.624, 22.46], [5.696, 4.088, 20.281], [5.644, 5.815, 23.992], [2.188, 9.349, 20.086], [9.169, 6.851, 19.95], [2.11, 4.019, 20.342], [7.397, 0.238, 22.168], [5.644, 3.001, 23.94], [9.145, 2.998, 23.948], [2.144, 9.627, 22.457], [2.141, 8.254, 23.929], [0.394, 8.214, 21.976], [7.395, 6.96, 23.565], [0.394, 0.241, 22.17], [9.144, 4.37, 22.474], [7.404, 2.961, 21.987], [5.641, 8.255, 23.935], [4.165, 9.291, 18.356], [3.895, 8.215, 21.977], [3.844, 3.973, 18.49], [2.097, 5.316, 18.624], [2.113, 6.822, 20.032], [0.382, 6.758, 18.052], [5.708, 0.102, 18.772], [9.127, 1.53, 20.188], [7.399, 8.21, 21.979], [3.894, 5.487, 22.18], [2.262, 4.872, 16.651], [3.898, 0.241, 22.173], [5.644, 4.375, 22.471], [2.146, 3.0, 23.94], [7.395, 9.345, 18.391], [10.08, 2.555, 15.417], [7.032, 1.092, 14.927], [0.393, 6.962, 23.562], [5.579, 7.96, 15.335], [3.894, 7.907, 19.834], [9.143, 0.554, 23.986], [9.11, 4.097, 20.307], [7.396, 5.487, 22.179], [2.142, 4.374, 22.469], [3.896, 2.963, 21.983], [0.216, 8.293, 16.143], [7.471, 4.006, 18.386], [7.948, 6.922, 12.054], [0.218, 9.501, 18.288], [9.122, 1.1, 13.451], [3.466, 3.048, 16.463], [1.347, 6.853, 15.111], [6.739, 6.11, 15.07], [2.62, 5.107, 12.476], [7.204, 4.135, 13.878], [4.472, 5.714, 14.302], [9.15, 9.333, 20.348], [2.001, 1.551, 19.565], [0.483, 4.807, 15.177], [7.316, 1.368, 18.257], [3.421, 7.076, 15.848], [3.886, 6.545, 18.131], [8.997, 5.088, 16.387], [6.024, 9.75, 14.178], [7.622, 2.958, 16.169]]}, "structure_after_r2SCAN": {"cell_angstrom": [10.5, 10.5, 29.0], "elements": "O O O O O Si Si O Si Si Si Si O O O O O O Si O O O Si O Si Si O Si Si O O O O O O Si O O O O Si O O O O Si Si Si O O O Si Si Si O O O O O O O Si O O O Si O O Si Si O O Hf Hf O Hf Hf O Hf O O O O O Hf O O O O Hf O O Hf Hf Hf Hf Hf O Hf O O Hf Hf O O O O O O O O Hf O O Hf O Hf O O O O O Hf O O Hf O O O O O Hf O O O O Hf O Hf O O O Hf O Dy O O O La Dy O Dy O O O O O Dy O Dy O O Dy La", "tags": "11100010101011010011110001001100010111001110101101010011110111000111000021212112221112111112212111112221211122222222222121111112212221112112122211111111111111111111", "positions_angstrom": [[7.541, 0.728, 9.665], [9.642, 7.288, 9.776], [8.709, 7.267, 14.391], [3.056, 2.138, 5.126], [9.836, 2.84, 7.419], [6.588, 8.017, 8.376], [8.687, 7.794, 12.857], [6.633, 6.939, 7.172], [2.872, 8.293, 9.257], [5.746, 5.693, 6.684], [6.383, 3.687, 12.311], [9.728, 3.36, 5.865], [9.544, 9.741, 10.245], [3.94, 0.858, 17.633], [7.892, 8.933, 8.221], [1.873, 2.973, 11.122], [4.562, 0.267, 6.294], [6.863, 2.815, 7.359], [7.417, 5.983, 10.577], [2.069, 8.648, 16.209], [7.026, 2.242, 11.737], [6.624, 7.156, 9.761], [1.737, 2.535, 5.96], [1.404, 1.349, 7.036], [3.181, 6.99, 6.539], [10.049, 5.733, 9.629], [0.522, 5.616, 8.368], [4.098, 9.515, 7.16], [10.421, 8.418, 10.596], [2.73, 0.465, 10.873], [2.936, 9.624, 8.312], [5.341, 8.984, 8.049], [10.031, 4.957, 5.99], [1.423, 8.313, 10.015], [1.696, 6.51, 6.138], [1.433, 1.44, 10.912], [3.898, 8.587, 10.483], [4.119, 9.697, 12.889], [3.284, 7.019, 8.174], [5.412, 4.876, 8.045], [0.066, 1.007, 15.942], [0.616, 1.52, 9.499], [6.459, 4.835, 11.167], [1.871, 3.975, 6.728], [4.806, 3.423, 12.477], [6.883, 3.196, 5.764], [1.255, 4.288, 11.841], [3.685, 4.319, 13.261], [3.531, 8.483, 6.037], [2.862, 3.216, 14.108], [0.426, 2.668, 5.004], [3.957, 10.01, 11.332], [5.512, 3.273, 8.159], [0.095, 1.511, 7.992], [8.528, 5.139, 9.688], [10.169, 8.202, 12.212], [0.481, 5.27, 10.822], [0.179, 3.945, 12.966], [6.562, 4.777, 5.635], [7.786, 9.158, 12.816], [0.447, 0.908, 12.057], [8.57, 10.167, 9.008], [9.449, 0.382, 7.894], [4.343, 6.039, 5.959], [8.344, 2.953, 5.157], [6.334, 1.449, 10.451], [5.586, 2.607, 9.615], [5.345, 0.286, 10.91], [0.892, 5.282, 6.83], [4.426, 1.811, 5.917], [4.299, 2.592, 7.34], [5.72, 2.302, 5.069], [7.178, 1.162, 23.132], [0.107, 2.257, 19.395], [1.925, 0.019, 23.551], [0.204, 7.565, 19.36], [3.677, 1.169, 23.131], [5.389, 1.02, 19.775], [8.807, -0.359, 18.337], [1.922, 5.272, 23.559], [0.174, 2.422, 21.552], [8.925, 7.712, 23.5], [5.411, 6.298, 19.65], [0.142, 3.716, 17.979], [3.582, 2.068, 19.48], [5.43, 0.018, 23.554], [7.035, 6.098, 17.681], [9.928, 1.174, 17.475], [10.019, 10.138, 15.246], [7.179, 2.229, 19.508], [5.486, 8.824, 19.921], [0.172, 4.947, 21.744], [3.672, 6.422, 23.129], [2.222, 9.943, 17.693], [8.925, 9.08, 22.022], [5.427, 4.776, 18.179], [7.136, 7.404, 19.38], [1.67, 1.038, 16.249], [8.915, 4.932, 18.056], [5.458, 4.065, 16.237], [8.922, 5.27, 23.562], [0.174, 1.165, 23.132], [5.426, 9.083, 22.026], [5.478, 3.554, 19.876], [5.424, 5.274, 23.558], [1.976, 8.857, 19.672], [8.917, 6.378, 19.505], [1.859, 3.518, 19.918], [7.177, -0.303, 21.734], [5.424, 2.46, 23.506], [8.926, 2.457, 23.514], [1.924, 9.086, 22.022], [1.922, 7.713, 23.495], [0.174, 7.673, 21.542], [7.175, 6.419, 23.131], [0.174, -0.3, 21.736], [8.924, 3.829, 22.039], [7.184, 2.42, 21.553], [5.421, 7.715, 23.501], [3.954, 8.84, 17.943], [3.676, 7.674, 21.543], [3.621, 3.534, 18.146], [1.884, 4.856, 18.244], [1.911, 6.346, 19.649], [0.205, 6.312, 17.67], [5.511, -0.373, 18.339], [8.921, 1.026, 19.778], [7.18, 7.669, 21.544], [3.674, 4.946, 21.746], [2.14, 4.465, 16.29], [3.678, -0.3, 21.738], [5.425, 3.834, 22.036], [1.927, 2.46, 23.506], [7.197, 8.882, 17.949], [9.9, 2.2, 15.063], [6.888, 0.755, 14.635], [0.173, 6.421, 23.128], [5.468, 7.694, 15.192], [3.686, 7.439, 19.407], [8.924, 0.014, 23.552], [8.93, 3.588, 19.888], [7.177, 4.946, 21.745], [1.922, 3.833, 22.035], [3.677, 2.422, 21.549], [0.029, 7.932, 15.751], [7.279, 3.581, 18.032], [8.016, 6.649, 11.937], [0.026, 9.054, 17.884], [9.062, 0.74, 13.06], [3.403, 2.696, 16.048], [1.204, 6.477, 14.802], [6.688, 5.868, 15.098], [2.6, 5.085, 12.316], [7.102, 4.05, 13.712], [4.436, 5.464, 14.142], [8.929, 8.837, 19.906], [1.799, 1.065, 19.167], [0.317, 4.462, 14.98], [7.12, 0.914, 17.842], [3.262, 6.78, 15.537], [3.683, 6.104, 17.751], [8.768, 4.777, 16.027], [5.917, 9.425, 13.978], [7.437, 2.593, 15.772]]}, "notes_on_the_results": {"known_limit": "Where our DFT code holds a lanthanide's 4f shell in the core, it uses pslibrary's PAW files with an added f projector. That projector was set by agreement with VASP, so a repeat in VASP isn't wholly independent. "}, "run_times": ["melt and quench of 2 cells with the learned potential PET-MAD, 64 runs (164 atoms): 2,496 to 7,906 s each on 4 vCPUs (AMD EPYC, Intel Xeon).", "r²SCAN relaxation in our DFT code, 128 runs (164 atoms): 144 to 1,318 s each on 16 vCPUs (AMD EPYC, Intel Xeon).", "HSE06 single point in our DFT code, 4 runs (164 atoms): 440 to 667 s each on 16 vCPUs (AMD EPYC)."]}